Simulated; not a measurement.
{"material": "amorphous Ge₂₉Se₇₁", "family": "selector and phase-change alloys", "design": {"base": "Se", "second": "Ge", "second_percent": 29, "third": null, "third_percent": 0, "fourth": null, "fourth_percent": 0}, "nominal_atomic_percent": {"Ge": 29.0, "Se": 71.0}, "method": "One cell of this glass, which learned potentials quenched from the melt and DFT then relaxed. One cell's values scatter about the glass's. The melts were cooled under a load, which was chosen to bring six trial glasses near their measured densities. So fast a quench leaves more disorder than a real glass has, and the composition may really crystallise or unmix. VASP then calculated the cells in r²SCAN+rVV10 at one k-point, without spin. A cell counts as relaxed if no force is over 0.15 eV/Å. A learned potential proposes how the ions follow a strain or a field, and directions in which it slides are pinned. That can leave one cell's modulus a fifth too high. The moduli are Voigt's averages, an upper bound. Neighbours are counted within 0.4 Å of the sum of their covalent radii but not across four-membered rings, and their means are over the atoms. The mean bond length averages each kind of bond's median. The formation energy is from the elements' crystals and molecules, whose runs had their own cutoff and k-meshes, with no correction. The electrons' responses are plain r²SCAN's. The spectrum is of independent electrons on a finer mesh, with the empty bands raised by HSE06's shift. Tauc's line is fitted where α is 100,000 to 400,000 per cm. The index is at 1550 nm, from that spectrum alone. The index leaves out the defects' absorption, below the Tauc gap or under 0.25 eV in r²SCAN. A nearly gapless cell's index can be a fifth from the others'.", "check_against_measurements": {"summary": "Against measurements on chalcogenide films and glasses, this method's mean error, and its root-mean-square error in a change, were: density 3% low and 4% (32 cases, and 1 with no value); Young's modulus 14% low and 20% (32 cases); index 7% high and 11% (18 cases); dielectric constant κ 4% high and 24% (8 cases, and 2 with no value); Tauc gap 22% low and 29% (27 cases). Over amorphous materials of all sorts, they were 1% high and 2% for 50 bond lengths, and 1% high and 13% for 53 coordination numbers. Between like materials the Tauc gap did no better than predicting no change. There were too few cases to judge dielectric constant κ. No formation energy or thermal conductivity was compared.", "properties": {"density": {"bar": "met", "least_change_taken_as_resolved": "10%"}, "Young's modulus": {"bar": "missed, with an error in a change of 20%, against a bar of 13% and 44% for predicting no change", "least_change_taken_as_resolved": "22%"}, "refractive index": {"bar": "missed, with an error in a change of 11%, against a bar of 3.5% and 22% for predicting no change", "least_change_taken_as_resolved": "13%"}, "mean bond length": {"bar": "missed, with an error in a change of 2.7% among films, against a bar of 2% and 22% for predicting no change", "least_change_taken_as_resolved": "4%"}, "mean coordination number": {"bar": "missed, with an error in a change of 13% (15% among films), against a bar of 10% and 69% for predicting no change", "least_change_taken_as_resolved": "17%"}}, "failed": {"Tauc gap, between like materials": "an error in a change of 29%, against a bar of 9% and 24% for predicting no change"}}, "atoms_in_the_cell": {"Ge": 29, "Se": 71}, "density_g_per_cm3": 4.05, "youngs_modulus_gpa": 13.488, "mean_coordination": 2.58, "mean_bond_length_angstrom": 2.376, "formation_energy_ev_per_atom": -0.181, "static_dielectric_constant": 7.077, "refractive_index": 2.36, "tauc_gap_ev": 1.465, "bulk_modulus_gpa": 10.691, "shear_modulus_gpa": 5.229, "electronic_dielectric_constant": 5.532, "hse06_gap_between_levels_at_gamma_ev": 2.109, "failures": [], "structure_from_the_learned_potential": {"cubic_cell_side_angstrom": 14.6, "positions_angstrom": {"Ge": [[0.118, 0.057, 8.184], [3.232, 9.069, 10.591], [4.967, 14.562, 4.307], [9.497, 7.479, 1.163], [1.974, 13.426, 2.539], [4.866, 1.92, 12.128], [12.861, 5.008, 13.532], [8.755, 7.582, 7.188], [3.201, 5.616, 6.0], [1.792, 5.714, 14.537], [11.644, 4.797, 10.778], [10.917, 13.534, 0.361], [2.591, 0.526, 10.538], [5.676, 7.959, 5.006], [8.586, 11.356, 13.213], [9.573, 1.166, 6.035], [1.05, 3.202, 6.564], [11.435, 9.952, 7.2], [4.291, 11.084, 3.895], [11.746, 10.071, 0.152], [1.289, 4.417, 3.18], [7.614, 7.957, 14.177], [8.671, 6.676, 3.91], [0.481, 8.645, 9.25], [6.176, 9.597, 11.35], [11.891, 12.964, 7.019], [14.322, 12.558, 0.064], [5.378, 4.911, 13.566], [9.283, 3.992, 8.066]], "Se": [[2.405, 14.072, 8.421], [5.12, 9.069, 2.985], [7.812, 5.863, 8.486], [0.968, 5.543, 6.773], [0.05, 2.795, 4.407], [6.153, 12.205, 6.773], [14.229, 13.599, 2.212], [3.301, 2.389, 7.002], [10.819, 11.51, 5.493], [12.345, 4.155, 1.103], [12.929, 8.305, 6.262], [7.828, 2.44, 7.044], [2.602, 0.283, 4.286], [5.041, 2.701, 14.388], [10.934, 11.601, 1.76], [1.945, 12.493, 13.843], [12.39, 11.429, 8.776], [13.266, 3.422, 11.833], [3.667, 7.896, 6.243], [9.98, 3.214, 10.197], [10.568, 10.161, 12.689], [14.318, 2.393, 8.333], [10.977, 6.144, 12.615], [1.436, 10.579, 10.244], [7.298, 9.188, 6.205], [14.52, 6.69, 13.473], [3.297, 5.691, 12.711], [2.337, 7.271, 1.658], [5.995, 6.515, 0.631], [11.804, 7.88, 1.034], [5.638, 14.469, 6.612], [12.4, 6.2, 8.955], [10.956, 2.803, 4.982], [0.438, 0.594, 11.547], [6.819, 4.752, 11.635], [7.438, 11.584, 11.159], [4.228, 9.58, 12.698], [4.429, 4.359, 7.574], [4.424, 14.213, 11.761], [12.928, 8.163, 10.161], [3.541, 4.581, 3.887], [0.48, 6.664, 2.949], [14.086, 10.215, 14.51], [2.112, 11.124, 3.015], [13.163, 1.955, 1.12], [8.83, 13.64, 13.833], [8.675, 8.811, 2.957], [7.992, 1.218, 2.804], [0.366, 9.23, 6.918], [1.546, 3.564, 0.962], [9.756, 9.125, 8.637], [11.188, 0.811, 1.833], [12.638, 13.574, 13.345], [13.944, 13.779, 6.127], [10.453, 0.014, 7.916], [2.147, 7.077, 9.882], [5.866, 2.004, 3.519], [10.265, 6.629, 5.654], [4.09, 11.232, 6.278], [2.954, 14.178, 0.514], [6.562, 5.825, 4.585], [11.457, 3.657, 7.088], [8.763, 14.271, 4.379], [7.621, 7.738, 11.821], [7.133, 10.253, 0.159], [9.404, 5.314, 2.151], [5.747, 12.734, 3.019], [13.722, 13.814, 10.174], [5.198, 9.229, 9.249], [3.06, 2.827, 10.885], [7.002, 2.405, 11.294]]}}, "structure_relaxed_by_dft": {"cubic_cell_side_angstrom": 14.679, "positions_angstrom": {"Ge": [[0.187, 0.012, 8.265], [3.255, 9.103, 10.619], [4.99, 14.637, 4.273], [9.515, 7.585, 1.14], [2.017, 13.481, 2.475], [4.864, 2.02, 12.174], [12.881, 5.018, 13.69], [8.79, 7.633, 7.211], [3.223, 5.636, 6.058], [1.787, 5.707, 14.673], [11.684, 4.82, 10.899], [10.94, 13.61, 0.4], [2.616, 0.529, 10.641], [5.691, 8.012, 5.065], [8.591, 11.447, 13.306], [9.696, 1.151, 6.066], [1.066, 3.192, 6.628], [11.519, 9.971, 7.226], [4.313, 11.139, 3.896], [11.786, 10.168, 0.121], [1.313, 4.404, 3.235], [7.639, 8.042, 14.247], [8.686, 6.775, 3.906], [0.504, 8.64, 9.283], [6.202, 9.68, 11.413], [12.046, 13.016, 7.05], [14.366, 12.679, 0.037], [5.414, 4.989, 13.642], [9.377, 4.04, 8.049]], "Se": [[2.481, 14.124, 8.534], [5.103, 9.088, 3.03], [7.881, 5.897, 8.51], [0.98, 5.537, 6.842], [0.064, 2.785, 4.471], [6.123, 12.285, 6.772], [14.337, 13.684, 2.197], [3.339, 2.391, 6.93], [10.936, 11.572, 5.528], [12.435, 4.162, 1.198], [12.99, 8.282, 6.318], [7.946, 2.422, 7.094], [2.627, 0.3, 4.207], [5.122, 2.772, 14.45], [10.949, 11.651, 1.765], [1.906, 12.551, 13.861], [12.506, 11.443, 8.793], [13.211, 3.376, 12.029], [3.69, 7.921, 6.327], [10.055, 3.258, 10.198], [10.572, 10.258, 12.757], [14.427, 2.354, 8.407], [11.052, 6.227, 12.707], [1.455, 10.607, 10.232], [7.326, 9.254, 6.247], [14.581, 6.66, 13.61], [3.292, 5.722, 12.842], [2.301, 7.277, 1.72], [6.019, 6.617, 0.63], [11.827, 7.972, 0.989], [5.597, 14.548, 6.593], [12.488, 6.175, 9.067], [11.002, 2.816, 4.948], [0.439, 0.602, 11.604], [6.746, 4.9, 11.627], [7.45, 11.682, 11.245], [4.238, 9.621, 12.741], [4.449, 4.34, 7.606], [4.497, 14.366, 11.865], [13.037, 8.174, 10.22], [3.566, 4.626, 3.934], [0.453, 6.635, 3.006], [14.13, 10.331, 14.568], [2.168, 11.167, 2.931], [13.216, 1.951, 1.211], [8.836, 13.72, 13.965], [8.679, 8.918, 2.949], [8.052, 1.144, 2.84], [0.365, 9.181, 6.946], [1.572, 3.547, 1.008], [9.829, 9.155, 8.664], [11.262, 0.769, 1.926], [12.626, 13.69, 13.43], [14.152, 13.761, 6.199], [10.677, 0.052, 7.941], [2.186, 7.086, 9.926], [5.949, 1.995, 3.528], [10.299, 6.725, 5.64], [4.069, 11.277, 6.274], [2.985, 14.203, 0.427], [6.604, 5.887, 4.636], [11.535, 3.752, 7.008], [8.811, 14.304, 4.464], [7.666, 7.834, 11.887], [7.132, 10.327, 0.159], [9.449, 5.416, 2.147], [5.805, 12.781, 3.045], [13.881, 13.812, 10.26], [5.246, 9.286, 9.296], [2.988, 2.854, 10.97], [6.951, 2.56, 11.248]]}}, "run_times": ["melt and quench on a learned NEP in LAMMPS, and an anneal on PET-MAD-S 1.6, 6 runs (100 atoms): 1,033 to 1,195 s each on 4 vCPUs (AMD EPYC).", "r²SCAN+rVV10 relaxation in VASP, 6 runs (100 atoms): 370 to 1,486 s each on 16 vCPUs (AMD EPYC, Intel Xeon).", "r²SCAN response to a field in VASP, 4 runs (100 atoms): 935 to 3,420 s each on 16 vCPUs (AMD EPYC, Intel Xeon).", "r²SCAN+rVV10 force constants in VASP, 4 runs (100 atoms): 425 to 513 s each on 16 vCPUs (AMD EPYC, Intel Xeon).", "r²SCAN+rVV10 elastic constants in VASP, 6 runs (100 atoms): 825 to 1,074 s each on 16 vCPUs (AMD EPYC, Intel Xeon).", "HSE06 levels in VASP, 4 runs (100 atoms): 151 to 190 s each on 16 vCPUs (Intel Xeon).", "r²SCAN optical spectrum in VASP, 4 runs (100 atoms): 423 to 475 s each on 16 vCPUs (Intel Xeon)."]}